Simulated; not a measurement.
{"formula": "Rb4PbGe3Br12", "space_group": "Im-3m", "property": "orbital make-up of the electronic states", "method": {"name": "r²SCAN+rVV10, with Löwdin's projections of the states", "program": "our DFT code", "known_error": "In our tests on 61 crystals, our DFT code and VASP agreed within 0.05 eV on a centre and 1 point on a share nine times in ten, but another choice of orbitals often changes a share by 10 to 60% of itself, and typically moves a centre by 0.1 eV, or by 0.3 for an early metal's d and 0.7 for a metal's p."}, "notes": ["Our DFT code projects the states on free atoms' orbitals, made orthogonal by Löwdin's method, and our own script averages over energy, so counts and shares are approximate.", "A shell's centre is the mean energy of the middle 80% of its filled states, over all its element's atoms, and its marks are the means around their 10% and 90% points. Its count includes its share of the bonds, so a formally empty shell has one too.", "Energies are from the valence-band top, and states are counted down to −17 eV. A shell may have gaps between its marks, so its centre is a mean and needn't be a level. Weight in a distant band can pull a mark far out, and the centre too.", "The shares of the highest filled and the lowest empty state are means over any states that are degenerate with them. Those within 0.3 eV can differ, since a flatter band nearby can outweigh that state.", "The rest of the states lies in shells that aren't named, such as most elements' outer s, or in no orbital, as between the atoms. Most metals' empty p shells aren't projected on, so their neighbours' counts and shares take in part of that weight.", "These states are calculated without spin–orbit coupling, which would split Br 4p, Pb 6p and Rb 4p, and could mix or swap the make-up of the band edges.", "The remaining notes are on the crystal's structure and ground state.", "The ground state's two gaps alone don't show whether spin–orbit coupling has inverted the bands.", "Without spin–orbit coupling, the gap in r²SCAN+rVV10 of a compound of Pb, Bi or Po can be far wider than the real one, as it is in PbTe and Bi₂Te₃.", "With spin–orbit coupling a gap in r²SCAN+rVV10 is usually too narrow, unless the bands are inverted, so it needn't be nearer the real one than the gap without."], "caution": "Some of these results are doubtful; see the notes after them.", "values": {"filled_shells": {"Rb 4p": {"electrons_per_atom": 6.0, "centre_eV": -11.78, "lower_mark_eV": -11.8, "upper_mark_eV": -11.7}, "Pb 6s": {"electrons_per_atom": 1.9, "centre_eV": -8.01, "lower_mark_eV": -10.9, "upper_mark_eV": -2.1}, "Pb 6p": {"electrons_per_atom": 1.5, "centre_eV": null, "lower_mark_eV": null, "upper_mark_eV": -2.4}, "Ge 4s": {"electrons_per_atom": 1.9, "centre_eV": -7.5, "lower_mark_eV": -11.2, "upper_mark_eV": -1.6}, "Ge 4p": {"electrons_per_atom": 1.7, "centre_eV": null, "lower_mark_eV": null, "upper_mark_eV": -2.8}, "Br 4p": {"electrons_per_atom": 5.5, "centre_eV": -3.43, "lower_mark_eV": -5.4, "upper_mark_eV": -2.4}}, "shares_within_0.3_eV_of_the_valence_band_top_percent": {"Br 4p": 52, "Ge 4s": 26, "Ge 4p": 9, "Pb 6s": 7, "Pb 6p": 3, "the rest": 3}, "shares_within_0.3_eV_of_the_conduction_band_bottom_percent": {"Ge 4p": 72, "Pb 6p": 10, "Br 4p": 5, "the rest": 14}, "shares_of_the_highest_filled_state_percent": {"Br 4p": 62, "Ge 4s": 30, "Pb 6s": 8}, "shares_of_the_lowest_empty_state_percent": {"Ge 4p": 72, "Pb 6p": 14, "the rest": 14}}, "structure": {"cell": {"a": 11.125}, "sites": [["Rb", "8c", 0.25, 0.25, 0.25], ["Pb", "2a", 0, 0, 0], ["Ge", "6b", 0, 0.5, 0.5], ["Br", "12d", 0.25, 0, 0.5], ["Br", "12e", 0.2594, 0, 0]], "relaxed_in": "r²SCAN+rVV10", "starting_structure": "a calculated one from the Alexandria database"}, "ground_state": {"method": "r²SCAN+rVV10", "program": "our DFT code", "energy_above_hull_meV_per_atom": 51, "magnetic_order": "none"}, "notes_on_the_results": {"notes": ["Part of Pb 6p lies far down, among the s bands, which pull its lower mark down to −16.0 eV, and can pull its centre too, which comes out at −6.31 eV, so neither is given as a value.", "Part of Ge 4p lies far down, among the s bands, which pull its lower mark down to −15.7 eV, and can pull its centre too, which comes out at −6.03 eV, so neither is given as a value.", "The highest energy at which Rb 4p holds most of the states is −11.74 eV, and the next band begins 1.60 eV above that.", "At the valence-band top the band is so light that few k-points lie near it, so the shares within 0.3 eV of it may be off by 10 points."]}, "run_times": {"this_property": ["Our DFT code, r²SCAN+rVV10 single point with density of states (20 atoms, 4×4×4 k-mesh, 7×7×7 k-mesh for the density of states): 39 s on 16 vCPUs (Intel Xeon)."]}}